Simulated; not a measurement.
{"formula": "Fe2(C2O4)(HPO4)2·2H2O", "space_group": "P-1", "property": "electric field gradients and quadrupole couplings", "method": {"name": "r²SCAN+U+rVV10 (U = 2.5 eV on Fe)", "program": "dft", "known_error": "In our tests on 74 crystals, none a known magnet or with a U, 83 quadrupole couplings lay typically 10% from the measured ones, but small ones can be far off, and in four salts with nearly degenerate d orbitals Fe's Mössbauer splittings were mostly 1.6 to 3 times too large."}, "notes": ["The gradients are for atoms at rest. Vzz is the tensor's principal value of largest size. A coupling is the size of eQVzz/h, for the isotope's tabulated quadrupole moment Q (Stone, IAEA, INDC(NDS)-0833, 2021). A site's number counts its element's sites in the structure's order.", "The gradients are those of the magnetic state, whose order, uneven filling of the orbitals or slight distortion can give a site a gradient or an asymmetry that the structure's symmetry forbids. Where it makes a site's atoms differ, the largest is given. An NQR line leaves out the hyperfine field of that order, which would split it.", "Our tests had no ²H. Where water or a CH₃, NH₃ or NH₄ group turns, a measured coupling is an average, and can be far smaller.", "The remaining notes are on the crystal's structure and ground state.", "In our tests on oxides, the gap in r²SCAN with a U missed measured ones by 0.5 eV on average, and was about as often too wide as too narrow.", "r²SCAN+U+rVV10 can choose the wrong magnetic order, or give one to a crystal that really has none."], "caution": "Some of these results are doubtful; see the notes after them.", "values": {"sites": {"Fe": {"Vzz_1e21_V_per_m2": -1.39, "asymmetry": 0.82}, "H1": {"Vzz_1e21_V_per_m2": 3.46, "asymmetry": 0.12, "isotope": "2H", "quadrupole_coupling_size_MHz": 0.239, "highest_NQR_line_MHz": 0.187}, "H2": {"Vzz_1e21_V_per_m2": 3.01, "asymmetry": 0.11, "isotope": "2H", "quadrupole_coupling_size_MHz": 0.208, "highest_NQR_line_MHz": 0.161}, "H3": {"Vzz_1e21_V_per_m2": 3.2, "asymmetry": 0.14, "isotope": "2H", "quadrupole_coupling_size_MHz": 0.221, "highest_NQR_line_MHz": 0.173}, "C": {"Vzz_1e21_V_per_m2": 3.73, "asymmetry": 0.35}, "P": {"Vzz_1e21_V_per_m2": 1.9, "asymmetry": 0.06}, "O1": {"Vzz_1e21_V_per_m2": -10.3, "asymmetry": 0.7, "Vzz_axis": "at 81° to its shortest bond (to C)", "isotope": "17O", "quadrupole_coupling_size_MHz": 6.37, "highest_NQR_line_MHz": 1.77}, "O2": {"Vzz_1e21_V_per_m2": 10.1, "asymmetry": 0.15, "Vzz_axis": "towards a neighbouring P", "isotope": "17O", "quadrupole_coupling_size_MHz": 6.28, "highest_NQR_line_MHz": 1.88}, "O3": {"Vzz_1e21_V_per_m2": 9.31, "asymmetry": 0.94, "Vzz_axis": "towards a neighbouring C", "isotope": "17O", "quadrupole_coupling_size_MHz": 5.77, "highest_NQR_line_MHz": 1.54}, "O4": {"Vzz_1e21_V_per_m2": 12.4, "asymmetry": 0.77, "Vzz_axis": "at 29° to the line to its nearest atom, an H", "isotope": "17O", "quadrupole_coupling_size_MHz": 7.65, "highest_NQR_line_MHz": 2.1}, "O5": {"Vzz_1e21_V_per_m2": -13.7, "asymmetry": 0.61, "Vzz_axis": "at 84° to the line to its nearest atom, an H", "isotope": "17O", "quadrupole_coupling_size_MHz": 8.46, "highest_NQR_line_MHz": 2.39}, "O6": {"Vzz_1e21_V_per_m2": 9.23, "asymmetry": 0.37, "Vzz_axis": "towards a neighbouring P", "isotope": "17O", "quadrupole_coupling_size_MHz": 5.71, "highest_NQR_line_MHz": 1.67}, "O7": {"Vzz_1e21_V_per_m2": 8.95, "asymmetry": 0.52, "Vzz_axis": "towards a neighbouring P", "isotope": "17O", "quadrupole_coupling_size_MHz": 5.54, "highest_NQR_line_MHz": 1.59}}}, "structure": {"cell": {"a": 4.989, "b": 7.555, "c": 7.571, "alpha": 96.14, "beta": 101.17, "gamma": 107.08}, "sites": [["Fe", "2i", 0.0369, 0.256, 0.2974], ["H", "2i", 0.2521, 0.0823, 0.607], ["H", "2i", 0.253, 0.4009, 0.9787], ["H", "2i", 0.4534, 0.9617, 0.671], ["C", "2i", 0.1251, 0.9735, 0.0533], ["P", "2i", 0.3564, 0.4553, 0.712], ["O", "2i", 0.2039, 0.8529, 0.9715], ["O", "2i", 0.2121, 0.6018, 0.6718], ["O", "2i", 0.2293, 0.0584, 0.2161], ["O", "2i", 0.229, 0.3375, 0.8521], ["O", "2i", 0.2529, 0.9545, 0.6183], ["O", "2i", 0.2973, 0.3077, 0.5418], ["O", "2i", 0.3174, 0.4509, 0.2065]], "relaxed_in": "r²SCAN+U+rVV10 (U = 2.5 eV on Fe)", "starting_structure": "a measured one from the Crystallography Open Database"}, "ground_state": {"method": "r²SCAN+U+rVV10", "program": "dft", "energy_above_hull_meV_per_atom": 31, "magnetic_order": "antiferromagnetic"}, "notes_on_the_results": {"notes": ["By Löwdin's projections, O1's p orbital along the axis of Vzz holds 1.78 electrons, and the two across it 1.52 each on average; O4's p orbital along the axis of Vzz holds 1.46 electrons, and the two across it 1.81 each on average; O5's p orbital along the axis of Vzz holds 1.94 electrons, and the two across it 1.58 each on average. These counts move charge from anions to cations, so they compare only between sites with like neighbours, and to about 0.03 electron. In our tests such counts followed large changes of a gradient, but not always those of about 10%.", "Where the asymmetry is near 1, Vzz's sign and axis say little."]}, "run_times": {"this_property": ["r²SCAN+U+rVV10 single point with electric field gradients (26 atoms, 168 k-points, spin-polarised): 73 s on 16 vCPUs (AMD EPYC).", "r²SCAN+U+rVV10 single point (26 atoms, 168 k-points, spin-polarised): 1.7 min on 16 vCPUs (AMD EPYC).", "Together these used 47 vCPU-minutes."]}}